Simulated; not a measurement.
{"formula": "HgCN2", "space_group": "P2_1/c", "property": "effective masses", "method": {"name": "r²SCAN+rVV10 without spin–orbit coupling or phonons, as the bare bands' conductivity masses, averaged over each edge's carriers at 300 K", "program": "The DFT code and BoltzTraP2 26.3.1", "known_error": "In our tests against HSE06 with spin–orbit coupling, r²SCAN's mean masses were 8% off for the electrons of 12 semiconductors and 13% off for the holes of nine, which were mostly too light."}, "notes": ["A carrier's mass is the harmonic mean over directions.", "The distance to the next band is the least at one k-point, among the states within 0.1 eV of the edge.", "Coordinates of k are in the reciprocal axes of the conventional cell.", "The remaining notes are on the crystal's structure and ground state.", "The gap in r²SCAN+rVV10 is typically 20 to 30% too narrow, by our tests."], "caution": "The crystal's structure or ground state is in some doubt; see the notes after the results.", "values": {"electron_mass_mₑ": 1.2, "electron_masses_by_direction_mₑ": {"at 10° from the normal to the bc plane": 0.59, "at 10° from c": 1.6, "along b": 5.9}, "electron_density_of_states_mass_mₑ": 2.8, "effective_density_of_conduction_states_at_300_K_per_cm3": 1.2e+20, "conduction_bottom_at": "near k = (0, 0.25, 0)", "distance_to_the_next_conduction_band_eV": 0.0, "hole_mass_mₑ": 1.2, "hole_masses_by_direction_mₑ": {"at 30° from the normal to the ab plane": 0.61, "along b": 1.9, "at 30° from a": 2.4}, "hole_density_of_states_mass_mₑ": 2.1, "effective_density_of_valence_states_at_300_K_per_cm3": 7.8e+19, "valence_top_at": "near k = (0.38, 0, −0.33)", "distance_to_the_next_valence_band_eV": 0.0}, "structure": {"cell": {"a": 5.488, "b": 6.997, "c": 6.724, "beta": 111.48}, "sites": [["Hg", "4e", 0.0075, 0.1138, 0.2557], ["C", "4e", 0.434, 0.6386, 0.7753], ["N", "4e", 0.1835, 0.6385, 0.7086], ["N", "4e", 0.3344, 0.1365, 0.6702]], "relaxed_in": "r²SCAN+rVV10", "starting_structure": "a calculated one from the Materials Project"}, "ground_state": {"method": "r²SCAN+rVV10", "program": "dft", "energy_above_hull_meV_per_atom": 439, "magnetic_order": "none"}, "notes_on_the_results": {"notes": ["The remaining notes are on the crystal's structure and ground state.", "Another structure of this formula, one from the Materials Project in space group Pbca, lies 29 meV per atom below the crystal."]}, "run_times": {"this_property": ["r²SCAN+rVV10 single point with band energies, 6 runs (16 atoms, 40 k-points): from 5 s (bands at 28 k-points) to 22 s (bands at 295 k-points) on 16 vCPUs (AMD EPYC), summing to 76 s.", "r²SCAN+rVV10 single point with band energies (16 atoms, 40 k-points, bands at 2 k-points): 13 s on 4 vCPUs (AMD EPYC).", "BoltzTraP2, band interpolation and Boltzmann transport (16 atoms, 7 bands, 606 irreducible k-points): 29 s on 4 vCPUs (AMD EPYC).", "Together these used 23 vCPU-minutes."]}}